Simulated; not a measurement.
{"formula": "La2Ru2Ge", "space_group": "C2/c", "property": "relaxed structure and formation energy", "method": {"name": "r²SCAN", "program": "dft", "known_error": "On alloys and other crystals with few anions or none in our tests, it missed measured formation enthalpies by 0.05 eV per atom and volumes by 1.5% on average. Its competing phases and elements may have used any of our builds. Put on one zero, their energies agreed within 0.13 meV per atom in nine of ten, but about one magnetic run in fifty ended in another state."}, "notes": ["A learned potential took the relaxation's first steps, and DFT finished it. No distortion of lower symmetry was looked for, except any that an order of spins or orbitals brings, so the crystal may be unstable against one.", "The hull is built from a list of measured and predicted phases of these elements, in the same method. Most of those were relaxed by a learned potential and then loosely by DFT, which in a few left the potential's cell as it was.", "In our tests the cohesive energies of 22 transition metals missed by 0.4 eV per atom on average, and a compound carries its elements' errors in proportion.", "The states at the Fermi level are averaged over about 0.1 eV.", "The formation energy is relative to double hcp La, hcp Ru and diamond Ge.", "Our list of phases has no other structure of this formula, so none was compared."], "structure": {"cell": {"a": 9.968, "b": 5.74, "c": 7.986, "beta": 106.85}, "sites": [["La", "8f", 0.1438, 0.1525, 0.1439], ["Ru", "8f", 0.135, 0.3469, 0.5194], ["Ge", "4e", 0, 0.6033, 0.25]], "relaxed_in": "r²SCAN", "before_relaxation": {"source": "a calculated one from the Alexandria database", "space_group": "C2/c", "cell": {"a": 10.072, "b": 5.72, "c": 8.022, "beta": 106.8}, "sites": [["La", "8f", 0.1448, 0.1505, 0.1437], ["Ru", "8f", 0.1347, 0.3484, 0.5211], ["Ge", "4e", 0, 0.6037, 0.25]]}}, "values": {"formation_energy_eV_per_atom": -0.498, "energy_above_hull_meV_per_atom": 47, "cohesive_energy_eV_per_atom": 5.36, "band_gap_eV": 0.0, "states_at_fermi_level_per_eV_per_atom": 0.35, "unenhanced_sommerfeld_coefficient_mJ_per_K2_per_mol_of_atoms": 0.83, "density_g_per_cm3": 8.39, "volume_Å3_per_atom": 21.87, "magnetic_order": "none", "dimensions_of_bonding": 3, "is_polar": false, "nearest_neighbours_Å": {"Ru–Ge": 2.59, "La–Ru": 2.93}, "neighbours": {"La": "6 Ru at 2.93 to 3.36 Å, 4 Ge at 3.19 to 3.66 Å and 5 La at 3.57 to 3.73 Å", "Ru": "2 Ge at 2.59 and 2.63 Å, 2 Ru at 2.65 and 3.15 Å and 6 La at 2.93 to 3.36 Å", "Ge": "4 Ru (2 at 2.59 and 2 at 2.63 Å) and 8 La at 3.19 to 3.66 Å"}, "lowest_mixture_of_other_formulas": [{"formula": "La3Ru2Ge2", "space_group": "Pbcm", "share_of_atoms": 0.7, "formation_energy_eV_per_atom": -0.709, "structure_is_by_analogy": true}, {"formula": "LaRu", "space_group": "P6_3/mmc", "share_of_atoms": 0.2, "formation_energy_eV_per_atom": -0.244, "structure_is_from": "OQMD"}, {"formula": "Ru", "share_of_atoms": 0.1}], "energy_above_that_mixture_meV_per_atom": 47}, "notes_on_the_results": {"notes": ["No lower state came from starting with parallel spins."]}, "run_times": {"relaxation_and_ground_state": ["The learned potential PET-MAD, first guess at the structure, which DFT may not use (10 atoms): 12 s on 4 vCPUs (AMD EPYC).", "r²SCAN single point, 2 runs (10 atoms): 17 s (144 k-points, light settings) and 21 s (48 k-points, spin-polarised) on 4 vCPUs (AMD EPYC).", "r²SCAN single point, 3 runs (10 atoms): from 10 s (144 k-points, spin-polarised, light settings) to 14 s (450 k-points) on 16 vCPUs (AMD EPYC), summing to 34 s.", "r²SCAN relaxation (10 atoms, 192 k-points, 10 steps): 25 s on 16 vCPUs (AMD EPYC).", "r²SCAN single point with band energies (10 atoms, 200 k-points, bands at 297 k-points): 25 s on 16 vCPUs (AMD EPYC).", "Together these used 26 vCPU-minutes."]}}